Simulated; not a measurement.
{"formula": "Ta6S", "space_group": "C2/c", "property": "core-level shift in X-ray photoemission", "of": {"line": "S 2p", "reference": "2H-TaS₂, in space group 194"}, "method": {"name": "r²SCAN without spin–orbit coupling, with a core electron lifted to the Fermi level on one atom in a supercell of 84 atoms, and the valence electrons relaxed (ΔSCF). Our own script subtracts the reference crystal's result", "program": "VASP 6.6.1", "known_error": "In our tests on 43 lines of metals it missed the measured shifts by 0.3 eV on average, and Pd's and Pt's in intermetallics were about 0.6 too high."}, "notes": ["A positive shift is a higher binding energy than the reference's. The initial-state part is from the level's depth in the ground state, and the screening part is positive where the hole is screened less well than in the reference. Satellites, vibrations and surfaces are left out.", "The level's depth is from the crystal's own cell, and the screening part from two runs of the supercell with the same settings, with the hole and without. There the hole's atom is a species of its own, and the others may have softer PAW files.", "The reference was calculated at its measured structure."], "structure": {"cell": {"a": 14.2, "b": 5.275, "c": 14.835, "beta": 118.08}, "sites": [["Ta", "8f", 0.0363, 0.1476, 0.1742], ["Ta", "8f", 0.0631, 0.3369, 0.5943], ["Ta", "8f", 0.106, 0.319, 0.8174], ["Ta", "8f", 0.1609, 0.1595, 0.0459], ["Ta", "8f", 0.2111, 0.1478, 0.3969], ["Ta", "8f", 0.2477, 0.4076, 0.2518], ["S", "8f", 0.1089, 0.4138, 0.4565]], "relaxed_in": "r²SCAN", "starting_structure": "a measured one from the Crystallography Open Database"}, "values": {"binding_energy_from_the_fermi_level_eV": 163.62, "binding_energy_shift_eV": 2.81, "initial_state_part_eV": 2.6, "screening_part_eV": 0.21, "counted_from": "the Fermi level", "reference_counted_from": "the Fermi level"}, "ground_state": {"method": "r²SCAN", "program": "our DFT code", "energy_above_hull_meV_per_atom": 0, "magnetic_order": "none"}, "run_times": {"this_property": ["VASP, r²SCAN ground state with its core levels, 2 runs: 26 s (6 atoms, 900 k-points) and 33 min (28 atoms, 240 k-points) on 16 vCPUs (Intel Xeon).", "VASP, r²SCAN ΔSCF core-level binding energy from a ground state and a core-hole run, 2 runs: 13 min (54 atoms, 48 k-points) and 45 min (84 atoms, 3×3×3 k-mesh) on 16 vCPUs.", "Together these used 24 vCPU-hours.", "Its runs, timed or not, include those on its reference."]}}